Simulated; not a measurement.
{"material": "amorphous SiO₂/largely crystalline HfO₂ with an oxide layer of 75% Ca and 25% Ra", "family": "dipole layers between amorphous silica and largely crystalline hafnia", "design": {"dopant": "Ca", "codopant": "Ra", "share": 25}, "added_cations_1e14_per_cm2": {"Ca": 5.44, "Ra": 1.81}, "method": "Learned potentials made this structure. NEP89 quenched the two films, and PET-MAD relaxed them, and then, with every mass set to 25 u, melted the middle of the stack at 5000 K, held it at 3200 K for 4.5 ps, cooled it to 1400 K in 9 ps and then to 100 K, and relaxed it. r²SCAN at 500 eV (PAW, Γ point, dipole correction) then relaxed it for up to 12 steps, towards 0.12 eV/Å. Atoms tagged 0 stayed where the potentials put them, and those tagged 2 moved as one body. The undoped stacks' and crystalline oxides' values were calculated beforehand in the DFT code, with the same PAW files. A threshold shift is the vacuum step of a blank, which is the same stack with a layer of HfO₂, less this stack's.", "check_against_measurements": "This method missed its check: for six elements, differences between mean shifts were 0.32 V off, where 0.25 was allowed and predicting no change gives 0.44. That supports a large change's direction, and not its size. The other quantities are unchecked. No measured shift was compared for Ca. No measured shift was compared for Ra.", "limits": "There is no silicon channel, gate metal or fixed charge, and the layer was put at the interface by hand. The potentials have no explicit long-range electrostatics. PET-MAD's energies favour large dipoles more than r²SCAN's do, so it probably exaggerates differences between layers. The slab's free faces can set its gap. The melt's height is fixed by an assumed volume for each oxide, which the added thickness mostly repeats.", "note": "This is one small glass. Its step scatters from glass to glass by 0.6 to 1.2 V, depending on the layer, so only the mean of many is a prediction. A state's shares are as the DFT code divides it among the atoms, and another division would give other shares.", "zero_of_the_shifts": "The blank only adds HfO₂ to HfO₂, which should shift nothing, yet its vacuum step lies 0.26 ± 0.05 V from that of the stack with no layer, for an unknown cause. So the zero of these shifts is unsure by about that much, and those from the blank were mostly more negative than the measured ones.", "threshold_shift_of_all_cells_V": {"mean": -1.107, "standard_error": 0.083, "cells": 127, "mean_from_the_stack_with_no_layer": -0.846}, "r2SCAN": {"vacuum_step_hafnia_less_silica_eV": 0.785, "slab_gap_eV": 3.33, "highest_filled_state_shares": {"O": 0.93, "Si": 0.0, "Hf": 0.04, "Ca": 0.0, "Ra": 0.02}, "lowest_empty_state_shares": {"O": 0.72, "Si": 0.23, "Hf": 0.0, "Ca": 0.04, "Ra": 0.0}, "threshold_shift_V": -1.736, "largest_force_left_eV_per_angstrom": 0.108, "dopants": {"Ca": {"effective_coordination_number": 4.63, "oxygen_bond_angstrom": 2.309, "share_of_its_oxygens_on_Si": 0.58, "share_of_its_oxygens_on_Hf": 0.62}, "Ra": {"effective_coordination_number": 6.45, "oxygen_bond_angstrom": 2.828, "share_of_its_oxygens_on_Si": 0.2, "share_of_its_oxygens_on_Hf": 0.93}}, "Si_O_Si_bridges": 42, "oxygens_on_one_Si": 12, "O_O_bonds": 0}, "structure_from_the_learned_potentials": {"cell_angstrom": [10.5, 10.5, 29.0], "elements": "O O O O Si O O Si O O O Si O O Si O O Si O O O O O O O O O O Si O Si O Si O O Si O Si O O O O Si O Si O O Si O O Si Si Si O O Si O O O O O Si Si O Si Si O Si Si Si O O O O O O O O O O Hf Hf Hf Hf Hf O Hf O O Hf Hf O O O O O O O O Hf O O O Hf Hf O Hf O O Hf Hf O Hf O O Hf O O O O O O Hf O O Hf Hf Hf O O Hf Hf Hf O Hf O O O O O O O O O Ca O O Ra O Ca Ca Ca Ra Ca O O O O Ca O", "tags": "0100001010110000100011001011011001110111011010101010100011111110001101102121212122212111221212222211221212211112222121111221121121112222111112211111111111111111", "positions_angstrom": [[1.927, 1.31, 7.651], [7.602, 7.237, 9.864], [3.949, 4.829, 5.88], [0.362, 1.265, 5.53], [1.901, 1.433, 6.018], [4.692, 8.739, 5.396], [9.05, 2.433, 15.791], [2.369, 4.428, 6.01], [8.854, 0.416, 11.169], [0.579, 6.617, 7.454], [0.69, 0.577, 14.909], [10.215, 5.768, 13.722], [9.398, 4.539, 7.231], [5.057, 4.369, 8.081], [8.849, 8.543, 6.076], [2.846, 0.21, 5.504], [9.999, 7.345, 13.737], [0.757, 1.27, 8.767], [10.086, 7.746, 5.354], [2.122, 8.178, 5.875], [7.001, 2.081, 14.36], [7.149, 4.806, 13.149], [7.41, 8.107, 5.443], [7.438, 3.297, 8.456], [5.191, 2.055, 8.92], [5.612, 6.641, 6.689], [5.131, 7.931, 9.596], [10.078, 5.293, 12.087], [5.364, 5.053, 6.65], [1.969, 4.142, 11.291], [4.83, 1.282, 10.266], [6.166, 9.104, 7.514], [8.04, 3.655, 6.979], [6.838, 9.114, 11.622], [1.813, 6.608, 10.914], [8.498, 8.453, 9.182], [9.86, 1.13, 7.963], [8.453, 1.422, 14.562], [3.523, 1.938, 10.968], [1.038, 2.434, 9.84], [2.357, 2.89, 5.456], [7.567, 9.82, 9.33], [6.284, 7.781, 10.739], [6.804, 4.389, 6.168], [0.404, 0.953, 13.381], [1.598, 4.3, 7.465], [3.597, 5.417, 13.24], [5.981, 8.136, 6.206], [6.267, 1.153, 11.098], [1.528, 5.65, 5.255], [2.0, 2.531, 11.162], [9.491, 1.085, 6.376], [5.935, 3.48, 9.07], [8.904, 10.156, 5.924], [3.611, 9.394, 7.702], [0.962, 7.053, 5.936], [3.168, 5.191, 15.871], [9.684, 8.597, 10.294], [10.498, 5.069, 9.576], [0.767, 0.009, 9.821], [5.89, 4.14, 10.5], [7.349, 10.484, 10.813], [2.557, 5.656, 14.42], [8.875, 8.168, 7.65], [4.966, 9.235, 8.593], [0.256, 5.11, 7.969], [1.099, 5.008, 14.116], [0.856, 5.378, 10.98], [3.306, 9.262, 6.102], [10.223, 9.998, 10.941], [4.634, 10.274, 9.785], [8.444, 2.309, 6.156], [2.64, 6.58, 23.683], [2.486, 0.266, 20.11], [2.636, 1.331, 23.686], [6.129, 2.195, 18.942], [6.138, 9.02, 23.742], [8.136, 0.231, 17.742], [4.385, 1.37, 21.732], [6.071, 5.652, 20.047], [9.638, 5.209, 22.211], [4.388, 2.624, 23.316], [0.889, 7.872, 23.313], [7.57, 4.006, 14.791], [7.887, 7.873, 23.313], [9.718, 7.485, 19.529], [0.884, 6.13, 19.492], [9.337, 10.358, 20.007], [7.887, 1.373, 21.731], [0.888, 2.622, 23.314], [7.854, 1.313, 19.556], [2.638, 9.021, 23.745], [1.279, 1.418, 17.932], [0.89, 4.094, 21.925], [0.884, 1.372, 21.73], [2.638, 3.772, 23.743], [9.637, 6.577, 23.684], [7.885, 6.623, 21.729], [8.197, 5.347, 17.79], [2.338, 9.978, 18.195], [6.136, 6.579, 23.683], [9.638, 3.768, 23.737], [4.31, 9.281, 19.076], [2.64, 10.459, 22.216], [9.964, 1.087, 17.102], [6.138, 1.33, 23.686], [6.138, 5.209, 22.212], [3.254, 2.678, 19.734], [9.599, 5.127, 20.17], [9.107, 8.957, 18.437], [1.367, 2.362, 19.709], [7.888, 9.346, 21.926], [6.138, 10.459, 22.216], [9.638, 9.017, 23.737], [6.138, 3.771, 23.74], [7.962, 6.193, 19.625], [4.386, 6.62, 21.726], [9.018, 7.993, 16.442], [3.846, 0.844, 17.719], [0.249, 9.687, 17.494], [6.298, 0.035, 20.17], [4.388, 4.094, 21.926], [4.388, 7.871, 23.313], [9.235, 5.135, 14.891], [0.889, 6.289, 17.422], [7.888, 2.624, 23.314], [4.525, 0.951, 19.616], [7.462, 6.85, 16.63], [4.388, 9.344, 21.927], [2.795, 5.715, 20.103], [2.667, 7.007, 16.871], [4.101, 7.367, 19.693], [9.64, 10.459, 22.214], [0.892, 9.345, 21.927], [2.638, 5.209, 22.213], [7.887, 4.095, 21.924], [6.377, 5.116, 15.82], [4.44, 6.748, 17.843], [2.778, 8.988, 16.514], [7.256, 7.82, 18.401], [2.197, 7.891, 18.962], [9.638, 1.327, 23.686], [0.887, 6.62, 21.729], [8.442, 10.391, 14.966], [0.596, 8.762, 15.264], [2.277, 7.219, 14.81], [9.471, 1.757, 13.325], [4.595, 4.074, 18.0], [1.066, 4.13, 18.892], [7.814, 5.055, 11.127], [5.493, 6.194, 13.967], [10.128, 4.374, 17.141], [5.703, 10.04, 16.52], [3.87, 5.623, 11.054], [6.505, 7.838, 15.113], [9.429, 2.327, 18.603], [1.446, 1.838, 12.501], [0.282, 10.025, 12.475], [8.149, 8.564, 13.794], [5.842, 6.716, 11.789]]}, "structure_after_r2SCAN": {"cell_angstrom": [10.5, 10.5, 29.0], "elements": "O O O O Si O O Si O O O Si O O Si O O Si O O O O O O O O O O Si O Si O Si O O Si O Si O O O O Si O Si O O Si O O Si Si Si O O Si O O O O O Si Si O Si Si O Si Si Si O O O O O O O O O O Hf Hf Hf Hf Hf O Hf O O Hf Hf O O O O O O O O Hf O O O Hf Hf O Hf O O Hf Hf O Hf O O Hf O O O O O O Hf O O Hf Hf Hf O O Hf Hf Hf O Hf O O O O O O O O O Ca O O Ra O Ca Ca Ca Ra Ca O O O O Ca O", "tags": "0100001010110000100011001011011001110111011010101010100011111110001101102121212122212111221212222211221212211112222121111221121121112222111112211111111111111111", "positions_angstrom": [[1.927, 1.31, 7.651], [7.664, 7.238, 9.794], [3.949, 4.829, 5.88], [0.362, 1.265, 5.53], [1.901, 1.433, 6.018], [4.692, 8.739, 5.396], [9.439, 2.324, 15.752], [2.369, 4.428, 6.01], [8.952, 0.37, 11.183], [0.579, 6.617, 7.454], [0.973, 0.529, 14.847], [10.627, 5.678, 13.735], [9.398, 4.539, 7.231], [5.057, 4.369, 8.081], [8.849, 8.543, 6.076], [2.846, 0.21, 5.504], [10.427, 7.254, 13.802], [0.757, 1.27, 8.767], [10.086, 7.746, 5.354], [2.122, 8.178, 5.875], [7.292, 2.099, 14.476], [7.532, 4.772, 13.26], [7.41, 8.107, 5.443], [7.438, 3.297, 8.456], [5.256, 2.039, 8.884], [5.612, 6.641, 6.689], [5.17, 7.919, 9.605], [10.362, 5.259, 12.105], [5.364, 5.053, 6.65], [2.144, 4.156, 11.164], [4.931, 1.274, 10.248], [6.166, 9.104, 7.514], [8.04, 3.655, 6.979], [6.862, 9.104, 11.563], [1.944, 6.612, 10.694], [8.565, 8.466, 9.191], [9.86, 1.13, 7.963], [8.744, 1.385, 14.538], [3.633, 1.942, 10.918], [1.073, 2.4, 9.864], [2.357, 2.89, 5.456], [7.671, 9.848, 9.308], [6.378, 7.757, 10.721], [6.804, 4.389, 6.168], [0.63, 0.925, 13.332], [1.598, 4.3, 7.465], [3.876, 5.559, 13.021], [5.981, 8.136, 6.206], [6.366, 1.148, 11.062], [1.528, 5.65, 5.255], [2.124, 2.545, 11.126], [9.491, 1.085, 6.376], [5.951, 3.481, 9.071], [8.904, 10.156, 5.924], [3.611, 9.394, 7.702], [0.962, 7.053, 5.936], [3.854, 5.331, 15.619], [9.765, 8.559, 10.29], [10.541, 5.042, 9.57], [0.798, -0.038, 9.739], [5.945, 4.119, 10.504], [7.442, 10.459, 10.82], [2.965, 5.75, 14.303], [8.875, 8.168, 7.65], [4.966, 9.235, 8.593], [0.256, 5.11, 7.969], [1.557, 4.99, 14.083], [1.014, 5.379, 10.906], [3.306, 9.262, 6.102], [10.318, 9.963, 10.928], [4.684, 10.275, 9.772], [8.444, 2.309, 6.156], [3.348, 6.609, 23.602], [3.148, 0.201, 20.04], [3.344, 1.36, 23.605], [6.715, 2.192, 18.829], [6.846, 9.049, 23.66], [8.702, 0.277, 17.658], [5.093, 1.399, 21.65], [6.719, 5.659, 19.986], [10.347, 5.238, 22.13], [5.096, 2.653, 23.234], [1.597, 7.901, 23.232], [7.996, 3.985, 14.923], [8.595, 7.902, 23.232], [10.407, 7.477, 19.308], [1.608, 6.16, 19.37], [9.962, 10.391, 19.892], [8.595, 1.402, 21.65], [1.596, 2.651, 23.233], [8.457, 1.366, 19.454], [3.347, 9.05, 23.664], [1.836, 1.342, 17.911], [1.598, 4.123, 21.844], [1.592, 1.401, 21.648], [3.347, 3.801, 23.662], [10.345, 6.606, 23.602], [8.594, 6.652, 21.648], [8.624, 5.436, 17.711], [2.948, 9.983, 18.135], [6.844, 6.608, 23.602], [10.346, 3.797, 23.656], [4.991, 9.293, 18.971], [3.349, 10.488, 22.135], [10.525, 1.063, 17.04], [6.846, 1.36, 23.605], [6.846, 5.238, 22.131], [3.844, 2.629, 19.756], [10.325, 5.145, 20.061], [9.533, 8.959, 18.39], [1.979, 2.373, 19.649], [8.596, 9.375, 21.844], [6.846, 10.488, 22.135], [10.347, 9.046, 23.656], [6.847, 3.8, 23.659], [8.638, 6.182, 19.587], [5.094, 6.65, 21.645], [9.031, 8.005, 16.439], [4.391, 0.893, 17.669], [0.728, 9.625, 17.37], [6.984, 0.054, 20.101], [5.096, 4.123, 21.845], [5.096, 7.9, 23.232], [9.726, 4.966, 14.884], [1.599, 6.31, 17.28], [8.597, 2.653, 23.233], [5.19, 0.911, 19.536], [7.388, 6.867, 16.877], [5.096, 9.373, 21.846], [3.537, 5.759, 19.981], [3.375, 7.088, 16.748], [4.909, 7.371, 19.609], [10.348, 10.488, 22.133], [1.6, 9.374, 21.846], [3.347, 5.238, 22.132], [8.596, 4.124, 21.843], [6.756, 5.06, 15.908], [5.279, 6.795, 17.684], [3.417, 9.046, 16.408], [7.752, 7.858, 18.696], [2.963, 7.854, 18.791], [10.347, 1.356, 23.605], [1.595, 6.649, 21.648], [8.654, 10.331, 14.759], [1.007, 8.679, 15.285], [2.682, 7.289, 14.739], [9.72, 1.753, 13.274], [4.996, 4.021, 17.953], [1.77, 4.149, 18.77], [7.9, 5.03, 11.197], [5.781, 6.018, 14.006], [10.587, 4.452, 17.211], [6.095, 10.289, 16.142], [4.029, 5.703, 10.9], [6.607, 7.725, 15.193], [10.025, 2.397, 18.502], [1.662, 1.863, 12.496], [0.51, 10.031, 12.39], [8.499, 8.266, 14.204], [6.083, 6.612, 11.739]]}, "run_times": ["melt and quench of 2 cells with the learned potential PET-MAD, 64 runs (160 atoms): 3,443 to 6,582 s each on 4 vCPUs (AMD EPYC, Intel Xeon).", "r²SCAN relaxation, 127 runs (160 atoms): 231 to 2,718 s each on 16 vCPUs (AMD EPYC, Intel Xeon).", "HSE06 single point, 4 runs (160 atoms): 812 to 946 s each on 16 vCPUs (Intel Xeon)."]}